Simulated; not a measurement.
{"formula": "TaNiB3", "space_group": "Cmcm", "property": "Bader charges", "method": {"name": "r²SCAN, with Bader's analysis of the density", "program": "our DFT code", "known_error": "In our tests on over 100 crystals, our DFT code's and VASP's mean charges of an element differed by 0.01 e in the median, and by about 0.3 e at most, in perchlorates, where our DFT code's match a calculation with all the electrons."}, "notes": ["Sites are numbered by element in the order of the structure's list, and are given only where an element's atoms differ by 0.05 e or more.", "A Bader charge is not an oxidation state: in a salt it's usually smaller, and in an alloy it also counts how the atoms share the space.", "Our own script averages the atoms' charges, and gives any maximum of the density on a bond between two like atoms of a non-metal or metalloid to those atoms.", "Electrons between the atoms, as in an electride, count as an atom's unless the density has a maximum there.", "The values leave out spin–orbit coupling."], "values": {"mean_charges_e": {"Ta": 1.61, "Ni": 0.25, "B": -0.62}, "charges_of_unlike_sites_e": {"B1": -0.69, "B2": -0.83, "B3": -0.33}, "mean_basin_volumes_Å3": {"Ta": 10.9, "Ni": 9.7, "B": 7.7}}, "structure": {"cell": {"a": 3.221, "b": 17.875, "c": 3.044}, "sites": [["Ta", "4c", 0, 0.0758, 0.25], ["Ni", "4c", 0, 0.7943, 0.25], ["B", "4c", 0, 0.3721, 0.25], ["B", "4c", 0, 0.4749, 0.25], ["B", "4c", 0, 0.6789, 0.25]], "relaxed_in": "r²SCAN", "starting_structure": "a calculated one from the Open Quantum Materials Database"}, "ground_state": {"method": "r²SCAN", "program": "our DFT code", "energy_above_hull_meV_per_atom": 58, "magnetic_order": "none"}, "run_times": {"this_property": ["Our DFT code, r²SCAN single point with Bader charges (10 atoms, 960 k-points): 44 s on 4 vCPUs (AMD EPYC)."]}}